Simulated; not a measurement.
{"formula": "K2Pr4O2Cl9", "space_group": "P2_1/m", "property": "phonon spectrum", "method": {"name": "harmonic phonons by finite displacements in r²SCAN+rVV10", "program": "Our DFT code for the forces and phonopy 4.13 for the interpolation, with our own scripts for the force constants and sums", "known_error": "In our tests of r²SCAN, 11 of 136 crystals with a measured structure had an imaginary mode, and in 7 crystals whose lowest mode was at 20i to 73i cm⁻¹, VASP's lay within 9 cm⁻¹ of it."}, "notes": ["The force constants are from frozen waves at 8 distinct wavevectors, on a superlattice that is at least 16 Å across.", "The LO–TO splitting is from Born charges and ε∞ found by perturbation theory in our DFT code with PBEsol, on the crystal as relaxed in PBEsol, so the longitudinal modes and the highest frequency are less sure than the rest.", "The zone's boundary is listed only where a wave doubles the cell.", "The dispersion's lines are in the reciprocal axes of the conventional cell, and run from Γ up to the wave that doubles the primitive cell. A point with * is interpolated, which is least sure for the lowest branches, and can make a real mode imaginary. At ζ = 0 the longitudinal modes have their shift for that direction. Only the lowest and the highest modes are listed, and … stands for the rest.", "A negative frequency is an imaginary one.", "Wavevectors q are in the reciprocal axes of the conventional cell.", "Our tests of these vibrations against measurement had no crystal with a partly filled 4f shell in the core.", "The remaining notes are on the crystal's structure and ground state.", "Pr is calculated as trivalent, with its 4f electrons held in the core, so their moment and levels are left out. Its PAW file is pslibrary's, regenerated with an added f projector that was set by agreement with VASP.", "Pr's filled 4f level can really lie above the anions' bands, and narrow the gap greatly.", "r²SCAN+rVV10 can choose the wrong magnetic order, or give one to a crystal that really has none."], "caution": "Some of these results are doubtful; see the notes after them.", "structure": {"cell": {"a": 8.339, "b": 11.362, "c": 9.433, "beta": 104.71}, "sites": [["K", "4f", 0.2424, 0.0547, 0.4454], ["Pr", "2e", 0.6145, 0.25, 0.2167], ["Pr", "2e", 0.6205, 0.25, 0.8385], ["Pr", "4f", 0.2799, 0.0435, 0.9529], ["O", "4f", 0.4526, 0.6218, 0.9889], ["Cl", "2e", 0.2464, 0.25, 0.1374], ["Cl", "2e", 0.2484, 0.25, 0.7502], ["Cl", "2e", 0.6014, 0.25, 0.5233], ["Cl", "4f", 0.1015, 0.5912, 0.13], ["Cl", "4f", 0.1196, 0.5845, 0.6895], ["Cl", "4f", 0.4907, 0.501, 0.2775]], "relaxed_in": "r²SCAN+rVV10", "starting_structure": "a measured one from the Crystallography Open Database"}, "values": {"has_imaginary_modes": true, "most_imaginary_frequency_cm-1": -15, "most_imaginary_at": "Γ", "highest_frequency_cm-1": 530, "optical_frequencies_at_gamma_cm-1": [-15, 18, 23, 45, 47, 52, 55, 55, 56, 61, 68, 68, 69, 75, 78, 79, 85, 88, 89, 91, 93, 95, 96, 100, 103, 103, 109, 109, 111, 111, 114, 115, 120, 121, 122, 126, 132, 132, 133, 137, 138, 139, 139, 142, 146, 147, 149, 152, 153, 156, 158, 160, 162, 164, 164, 167, 168, 170, 173, 174, 177, 177, 179, 179, 179, 181, 183, 186, 188, 189, 190, 190, 196, 196, 205, 206, 209, 210, 212, 215, 221, 228, 231, 234, 238, 238, 250, 325, 362, 370, 378, 380, 398, 406, 422, 427, 475, 498, 529], "frequencies_at_zone_boundary_cm-1": {"q = (0, 1/2, 1/2)": [-14, -14, 38, 38, 42, 42, 44, 44, 49, 49, 54, 54, 55, 55, 72, 72, 80, 80, 83, 83, 88, 88, 97, 97, 98, 98, 104, 104, 106, 106, 110, 110, 113, 113, 120, 120, 122, 122, 126, 126, 132, 132, 139, 139, 141, 141, 146, 146, 150, 150, 152, 152, 156, 156, 161, 161, 163, 163, 165, 165, 170, 170, 173, 173, 177, 177, 180, 180, 183, 183, 186, 186, 192, 192, 197, 197, 200, 200, 203, 203, 213, 213, 227, 227, 228, 228, 238, 238, 249, 249, 338, 338, 385, 385, 408, 408, 418, 418, 430, 430, 517, 517], "q = (1/2, 1/2, 1/2)": [-12, -12, 35, 35, 44, 44, 48, 48, 55, 55, 60, 60, 68, 68, 76, 76, 80, 80, 82, 82, 83, 83, 93, 93, 99, 99, 102, 102, 104, 104, 109, 109, 111, 111, 116, 116, 121, 121, 126, 126, 131, 131, 133, 133, 141, 141, 148, 148, 150, 150, 156, 156, 157, 157, 162, 162, 163, 163, 167, 167, 169, 169, 172, 172, 175, 175, 180, 180, 183, 183, 187, 187, 194, 194, 194, 194, 194, 194, 206, 206, 211, 211, 221, 221, 229, 229, 242, 242, 253, 253, 338, 338, 385, 385, 413, 413, 419, 419, 422, 422, 517, 517], "q = (0, 0, 1/2)": [-6, 19, 21, 23, 26, 41, 42, 46, 50, 51, 60, 61, 62, 63, 65, 70, 75, 82, 84, 84, 84, 86, 89, 94, 96, 97, 102, 102, 102, 105, 109, 109, 118, 119, 119, 123, 126, 128, 129, 130, 132, 132, 136, 138, 140, 142, 145, 146, 146, 150, 152, 153, 153, 158, 160, 161, 162, 163, 164, 165, 167, 172, 174, 175, 176, 177, 177, 179, 182, 186, 188, 188, 192, 193, 194, 197, 198, 199, 205, 207, 214, 215, 224, 226, 231, 232, 233, 239, 248, 259, 325, 363, 370, 378, 380, 399, 405, 424, 428, 469, 495, 528], "q = (0, 1/2, 0)": [7, 7, 25, 25, 30, 30, 44, 44, 51, 51, 58, 58, 63, 63, 66, 66, 80, 80, 82, 82, 89, 89, 95, 95, 95, 95, 106, 106, 106, 106, 110, 110, 111, 111, 116, 116, 123, 123, 124, 124, 135, 135, 137, 137, 141, 141, 147, 147, 149, 149, 152, 152, 158, 158, 162, 162, 165, 165, 170, 170, 174, 174, 176, 176, 178, 178, 179, 179, 184, 184, 188, 188, 193, 193, 195, 195, 199, 199, 208, 208, 210, 210, 220, 220, 231, 231, 235, 235, 244, 244, 338, 338, 385, 385, 408, 408, 418, 418, 451, 451, 518, 518], "q = (1/2, 0, 0)": [8, 9, 20, 28, 34, 43, 43, 47, 52, 53, 57, 64, 67, 68, 68, 76, 77, 78, 79, 85, 85, 89, 89, 90, 92, 94, 96, 103, 103, 105, 110, 111, 111, 112, 114, 119, 121, 124, 126, 131, 133, 136, 136, 137, 138, 144, 145, 146, 146, 148, 150, 151, 157, 158, 159, 161, 163, 165, 167, 171, 172, 173, 174, 175, 177, 178, 179, 181, 185, 186, 186, 188, 190, 193, 195, 195, 200, 202, 204, 208, 209, 210, 210, 220, 227, 236, 236, 243, 252, 263, 324, 363, 370, 378, 384, 398, 406, 423, 443, 477, 490, 530], "q = (1/2, 1/2, 0)": [8, 8, 38, 38, 41, 41, 45, 45, 51, 51, 62, 62, 63, 63, 70, 70, 78, 78, 80, 80, 87, 87, 90, 90, 95, 95, 102, 102, 107, 107, 111, 111, 115, 115, 117, 117, 119, 119, 126, 126, 130, 130, 135, 135, 140, 140, 144, 144, 149, 149, 152, 152, 157, 157, 161, 161, 164, 164, 171, 171, 173, 173, 174, 174, 178, 178, 183, 183, 186, 186, 188, 188, 190, 190, 191, 191, 197, 197, 206, 206, 210, 210, 220, 220, 228, 228, 239, 239, 253, 253, 338, 338, 385, 385, 415, 415, 422, 422, 425, 425, 519, 519], "q = (1/2, 0, 1/2)": [14, 16, 24, 27, 36, 40, 48, 54, 56, 58, 60, 62, 64, 71, 72, 73, 78, 80, 82, 83, 87, 87, 91, 91, 95, 98, 99, 100, 105, 106, 107, 110, 110, 113, 115, 117, 121, 121, 125, 127, 131, 135, 137, 137, 141, 141, 144, 146, 147, 152, 152, 156, 157, 158, 160, 162, 163, 166, 167, 169, 171, 172, 173, 174, 174, 175, 177, 179, 180, 181, 187, 187, 188, 193, 194, 196, 197, 200, 201, 207, 211, 212, 220, 221, 227, 239, 240, 244, 251, 260, 324, 363, 370, 378, 384, 399, 404, 423, 440, 469, 489, 529]}, "dispersion_cm-1": {"(ζ, 0, 0)": {"ζ = 0": [-15, 0, 0, 0, 18, 23, 45, 47, 54, 55, 55, 56, 61, 68, 69, 71, 75, "…", 423, 437, 476, 498, 529], "ζ = 1/24*": [-15, 3, 4, 5, 18, 23, 44, 47, 53, 55, 55, 56, 61, 68, 69, "…", 423, 437, 476, 497, 529], "ζ = 1/4*": [-13, 14, 17, 18, 24, 40, 42, 48, 49, 55, 58, 59, 60, 67, 72, "…", 423, 441, 476, 494, 530], "ζ = 1/2": [8, 9, 20, 28, 34, 43, 43, 47, 52, 53, 57, 64, 67, 68, 68, "…", 423, 443, 477, 490, 530]}, "(0, ζ, 0)": {"ζ = 0": [-15, 0, 0, 0, 23, 26, 46, 47, 52, 55, 56, 58, 61, 68, 68, 69, 75, "…", 427, 428, 475, 498, 529], "ζ = 1/8*": [-16, 7, 8, 15, 20, 29, 44, 47, 51, 53, 56, 58, 64, 67, 68, "…", 426, 430, 472, 500, 529], "ζ = 1/4*": [-14, 13, 16, 16, 28, 33, 40, 47, 48, 50, 57, 57, 65, 66, 69, "…", 424, 435, 467, 506, 526], "ζ = 1/2": [7, 7, 25, 25, 30, 30, 44, 44, 51, 51, 58, 58, 63, 63, 66, 66, 80, 80, 82, 82, 89, 89, 95, 95, 95, 95, 106, 106, 106, 106, "…", 385, 385, 408, 408, 418, 418, 451, 451, 518, 518]}, "(0, 0, ζ)": {"ζ = 0": [-15, 0, 0, 0, 18, 23, 45, 47, 52, 55, 55, 56, 61, 68, 68, 69, 75, "…", 423, 427, 475, 498, 529], "ζ = 1/4*": [-12, 14, 16, 19, 19, 37, 43, 46, 47, 53, 59, 60, 63, 65, 65, 71, "…", 424, 428, 472, 496, 529], "ζ = 1/2": [-6, 19, 21, 23, 26, 41, 42, 46, 50, 51, 60, 61, 62, 63, 65, "…", 424, 428, 469, 495, 528]}}, "density_of_states": {"bin_width_cm-1": 40, "percent_of_modes": [4, 12, 18, 18, 23, 10, 3, 0, 2, 3, 4, 1, 1, 1], "percent_imaginary": 1.0}, "mean_frequency_cm-1": null, "zero_point_energy_meV_per_atom": null, "vibrational_entropy_J_per_K_mol_atoms": null, "isochoric_heat_capacity_J_per_K_mol_atoms": null}, "ground_state": {"method": "r²SCAN+rVV10", "program": "our DFT code", "energy_above_hull_meV_per_atom": 46, "magnetic_order_without_4f_moments": "ferromagnetic", "kind_of_order_is_decided_in_this_method": false}, "notes_on_the_results": {"notes": ["There are imaginary modes at 4 of the 8 wavevectors that were calculated. The lowest calculated mode is 15i cm⁻¹ at Γ. It has 81% of its kinetic energy on K and 15% on Cl, and moves the atoms mostly along b. K moves furthest. So the crystal would probably distort at 0 K, unless zero-point motion prevents it. Heat can make such a structure stable, which harmonic phonons can't show.", "The optical frequencies at Γ are without the shift of the longitudinal modes, which takes none above the highest.", "The sums over the modes don't count as values, since they need every mode to be real. With every imaginary mode, which is 1.0% of all, taken as a real one of the same size, the sums over the zone give a mean frequency of 169 cm⁻¹, a zero-point energy of 31.4 meV per atom, and at 298 K an entropy of 36.4 and a heat capacity of 23.2 J/(K·mol of atoms). The lowest gap in the spectrum runs from 263 to 324 cm⁻¹.", "The forces are those of its calculated ferromagnetic order at 0 K.", "The remaining notes are on the crystal's structure and ground state.", "The magnetic order is undecided, since a rougher run with opposed spins, which are slight within the atomic spheres, ended near or below parallel spins and wasn't followed up.", "Where a spin is spread over several atoms, as here, the gap in r²SCAN+rVV10 was typically about half of HSE06's in our tests."]}, "run_times": {"this_property": ["Our DFT code, r²SCAN+rVV10 single point, 250 runs (spin-polarised): from 2.1 min (34 atoms, 64 k-points) to 16 min (68 atoms, 32 k-points) on 16 vCPUs, summing to 25 h.", "Our DFT code, PBEsol single point (34 atoms, 12 k-points, spin-polarised): 80 s on 4 vCPUs (Intel Xeon).", "Our DFT code, PBEsol single point, 2 runs (34 atoms, 48 k-points, spin-polarised): 82 s to 1.9 min each on 16 vCPUs (Intel Xeon).", "Our DFT code, PBEsol relaxation (34 atoms, 24 k-points, spin-polarised, 12 steps): 6.7 min on 16 vCPUs (Intel Xeon).", "Our DFT code, PBEsol single point with band energies, 3 runs (34 atoms, 48 k-points, spin-polarised): from 2.0 min (bands at 10 k-points) to 4.3 min (bands at 88 k-points) on 16 vCPUs (Intel Xeon), summing to 8.8 min.", "Our DFT code, PBEsol DFPT permittivity and Born charges with their ground state (34 atoms, 48 k-points, 480-point k-mesh for the field's response in a reduced basis, spin-polarised): 21 min on 32 vCPUs (Intel Xeon).", "phonopy, phonon spectrum and thermal properties from given force constants (34 atoms): 8 s on 4 vCPUs (AMD EPYC).", "phonopy, phonon density of states from given force constants (34 atoms): 3 s on 4 vCPUs (AMD EPYC).", "phonopy, phonon dispersion from given force constants (34 atoms): 3 s on 4 vCPUs (AMD EPYC).", "Together these used 421 vCPU-hours."]}}